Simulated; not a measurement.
{"formula": "ZrGeSb", "space_group": "P4/nmm", "property": "electron–phonon coupling and superconductivity", "method": {"name": "Harmonic phonons and their coupling to the electrons by linear response in PBEsol, with spin–orbit coupling, and then the isotropic Eliashberg equations, with an assumed μ* of 0.13, the conventional value (arXiv:cond-mat/9604124), which we take at the phonons' root mean square energy", "program": "dft", "known_error": "In our tests on 11 heavy superconductors it gave 0.4 to 3.4 times the measured transition temperatures, and typically 0.8 times."}, "notes": ["The mesh of phonons stands for a supercell 11 Å wide. The electrons' smearing of 0.4 eV, with which the phonons were calculated, can hide a weak charge-density wave. For the sums over the Fermi surface, the phonons and their coupling were interpolated onto a much denser mesh.", "A transition temperature of zero means that none was found down to 0.1 K.", "It's in PBEsol since the DFT code's linear response in r²SCAN doesn't take spin–orbit coupling."], "caution": "Some of these results are doubtful; see the notes after them.", "structure": {"origin_choice": 2, "cell": {"a": 3.822, "c": 8.7}, "sites": [["Zr", "2c", 0.25, 0.25, 0.2494], ["Ge", "2a", 0.75, 0.25, 0], ["Sb", "2c", 0.25, 0.25, 0.6107]], "relaxed_in": "r²SCAN", "starting_structure": "a calculated one from the Materials Project"}, "values": {"electron_phonon_coupling_lambda": 0.31, "lambda_by_the_element_that_moves": {"Zr": 0.1, "Ge": 0.09, "Sb": 0.12}, "three_lowest_branches_share_of_lambda_percent": 22, "most_strongly_coupled_share_of_the_zone_that_gives_half_of_lambda_percent": 45, "superconducting_temperature_K": 0.0, "superconducting_temperature_at_other_mu_star_K": {"0.10": 0.14, "0.16": 0}, "superconducting_temperature_anisotropic_K": 0.0, "sommerfeld_coefficient_with_phonon_enhancement_mJ_per_K2_per_mol_of_formula_units": 3.1, "states_of_both_spins_at_fermi_level_per_eV_per_atom": 0.34, "plasma_energy_eV": 4.3, "root_mean_square_fermi_speed_1e6_m_per_s": 0.65, "coupling_weighted_logarithmic_mean_phonon_energy_meV": 18, "coupling_weighted_root_mean_square_phonon_energy_meV": 20, "lambda_times_mean_square_phonon_energy_meV2": 120, "phonon_energy_below_which_half_of_lambda_lies_meV": 19, "highest_phonon_energy_meV": 29}, "ground_state": {"method": "r²SCAN", "program": "dft", "energy_above_hull_meV_per_atom": 2, "magnetic_order": "none"}, "notes_on_the_results": {"notes": ["The values aren't for the structure given, but for the one to which it relaxes again in PBEsol without spin–orbit coupling, where its volume is 2.9% smaller.", "With an eighth of the points on the mesh for the Fermi surface, λ comes out within 1%. The full mesh's density of states is within 3% of the converged one. The phonons' own mesh wasn't refined. At q = (0.5, 0, 0), q = (0.5, 0, 0.5), q = (0.5, 0.5, 0) and q = (0.5, 0.5, 0.5) in the reciprocal axes of the cell that is given, where a distortion would double the primitive cell, the phonons are merely interpolated, so an instability there could be missed."]}, "run_times": {"this_property": ["PBEsol single point, 2 runs (6 atoms): 5 s (72 k-points) and 10 s (648 k-points) on 4 vCPUs (AMD EPYC).", "PBEsol relaxation (6 atoms, 294 k-points, 6 steps): 14 s on 4 vCPUs (AMD EPYC).", "PBEsol+SOC DFPT electron–phonon coupling with its ground state, Boltzmann resistivity and Eliashberg equations (6 atoms, 486 k-points, 18-point q-mesh, 9,216-point fine k- and q-mesh): 53 min on 60 vCPUs (Intel Xeon).", "Together these used 53 vCPU-hours."]}}